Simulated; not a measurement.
{"material": "monolayer PdSe₂ on As(01-12)", "family": "contacts to monolayer semiconductors", "design": {"channel": "PdSe2", "contact": "As", "face": "(01-12)"}, "system": "monolayer PdSe₂ on As(01-12)", "channel": "PdSe₂", "contact": "As", "contact_structure": "arsenic type", "contact_face": "(01-12)", "method": "One unstrained sheet on a slab of the contact, relaxed in r²SCAN+rVV10 by our DFT code, with 0.1 eV of Gaussian smearing, from a structure that the learned potential PET-MAD had chosen and relaxed. The free sheet's HSE06 band edges, with spin–orbit shifts from r²SCAN in VASP, are placed by the electrostatic potential at the sheet's innermost atoms. The values are the cells' weighted mean.", "check_against_measurements": {"summary": "Against published spectra of 18 monolayers on clean conductors (such as those of Bruix et al.), hole barriers were 0.20 eV off (root mean square, and 0.64 at worst), and the change from one channel to another 0.13 eV off, while three monolayer transistors' electron barriers (Xing et al. and Liu et al.) were 0.16 to 0.63 eV under the calculated ones. The change from one contact to another is much less sure: in those spectra it was 0.23 eV off, no better than predicting no change (0.20), and in devices, mostly of thicker flakes that were calculated as one sheet, it was 0.34 eV off against 0.42, a gain that rests on one laboratory's series, with only 5 of 14 large calculated changes measured at half their size or more. One more measured contact gave no result, as its relaxation didn't settle. A later comparison, with one spectrum each of MoSSe, WSSe, PtTe₂, phosphorene, arsenene and PbI₂ (such as that of Sakano et al.), was worse: their hole barriers were 0.38 eV off (0.73 for phosphorene), and a change of channel 0.41 eV, against 0.73 for predicting none. Beyond those, only the dichalcogenides of Mo and W, PtSe₂, InSe and GaSe were compared. The other properties, the metallic compounds and most of the other contacts weren't.", "properties": {"electron barrier": {"bar": "missed, with an error of 0.23 eV in a change of contact in spectra, against 0.20 for predicting no change, though it met the bar in devices and, over all the spectra, for a change of channel", "least_change_taken_as_resolved": "0.45 eV"}, "hole barrier": {"bar": "missed, with an error of 0.23 eV in a change of contact in spectra, against 0.20 for predicting no change, though it met the bar in devices and, over all the spectra, for a change of channel", "least_change_taken_as_resolved": "0.45 eV"}}, "failed": {"a barrier's change between two contacts, against spectra": "an error in a change of 0.23 eV, against a bar of 0.40 and 0.20 for predicting no change, though it beat that against devices"}}, "limits": "This is an ideal, clean and static contact to an undoped sheet, unlike a metal that is evaporated straight onto one. The free sheet's edges are moved rigidly, which leaves out the contact's screening of the gap and the mixing of their states. Barriers read from transistors can be far lower. Only pure Fe, Co and Ni have spin, and no charge density wave is looked for, though a contact's free top layer can relax into one. The sheet can shift one thin slab's work function by up to about 0.3 eV.", "definitions": "The electron barrier is the sheet's conduction edge less the Fermi level, and the hole barrier the Fermi level less its valence edge. The spacing is between the two facing planes of atoms. The work of separation parts the two without letting either relax.", "free_sheet": {"structure": "pentagonal", "lattice_A": [5.642, 5.847], "ionisation_energy_eV": 5.971, "electron_affinity_eV": 3.726}, "values": {"electron_barrier_eV": 0.873, "hole_barrier_eV": 1.372, "work_function_of_slab_underside_eV": 4.479, "vacuum_level_change_on_adding_sheet_eV": 0.156, "rigid_work_of_separation_J_per_m2": 0.33, "spacing_between_outer_planes_A": 3.114}, "cells": [{"contact_thickness": "8 planes", "contact_strains": [0.0369, 0.0085], "area_A2": 197.9, "weight": 0.5, "values": {"electron_barrier_eV": 0.776, "hole_barrier_eV": 1.469, "work_function_of_slab_underside_eV": 4.253, "vacuum_level_change_on_adding_sheet_eV": 0.283, "rigid_work_of_separation_J_per_m2": 0.331, "spacing_between_outer_planes_A": 3.103}, "largest_force_eV_per_A": 0.003, "structure_from_learned_potential": {"cell_A": [[0.0, 11.693, 0.0], [-16.925, 0.0, 0.0], [0.0, 0.0, 26.961]], "symbols": ["Se", "Se", "Pd", "Pd", "Se", "Se", "Se", "Se", "Pd", "Pd", "Se", "Se", "Se", "Se", "Pd", "Pd", "Se", "Se", "Se", "Se", "Pd", "Pd", "Se", "Se", "Se", "Se", "Pd", "Pd", "Se", "Se", "Se", "Se", "Pd", "Pd", "Se", "Se", "As", "As", "As", "As", "As", "As", "As", "As", "As", "As", "As", "As", "As", "As", "As", "As", "As", "As", "As", "As", "As", "As", "As", "As", "As", "As", "As", "As", "As", "As", "As", "As", "As", "As", "As", "As", "As", "As", "As", "As", "As", "As", "As", "As", "As", "As", "As", "As", "As", "As", "As", "As", "As", "As", "As", "As", "As", "As", "As", "As", "As", "As", "As", "As", "As", "As", "As", "As", "As", "As", "As", "As", "As", "As", "As", "As", "As", "As", "As", "As", "As", "As", "As", "As", "As", "As", "As", "As", "As", "As", "As", "As", "As", "As", "As", "As"], "positions_A": [[-11.565, 0.393, 19.869], [-9.944, 3.307, 19.914], [-9.341, 1.081, 19.121], [-6.497, 4.002, 19.14], [-8.721, 4.685, 18.421], [-7.094, 1.746, 18.438], [-11.553, 6.234, 19.935], [-9.945, 9.166, 19.906], [-9.338, 6.93, 19.141], [-6.503, 9.852, 19.143], [-8.73, 10.527, 18.387], [-7.12, 7.619, 18.378], [-5.889, 0.38, 19.961], [-4.269, 3.326, 19.902], [-3.687, 1.083, 19.131], [-0.863, 3.998, 19.095], [-3.089, 4.674, 18.339], [-1.454, 1.744, 18.365], [-5.9, 6.244, 19.881], [-4.289, 9.146, 19.917], [-3.689, 6.927, 19.088], [-0.856, 9.85, 19.145], [-3.085, 10.528, 18.412], [-1.448, 7.607, 18.396], [-0.269, 0.397, 19.924], [1.339, 3.31, 19.92], [1.938, 1.081, 19.116], [4.769, 4.007, 19.127], [2.533, 4.679, 18.393], [4.155, 1.773, 18.362], [-0.271, 6.226, 19.92], [1.365, 9.167, 19.915], [1.94, 6.925, 19.129], [4.769, 9.849, 19.093], [2.539, 10.53, 18.365], [4.176, 7.586, 18.385], [-13.087, 7.792, 15.191], [-8.847, 7.791, 15.206], [-4.605, 7.792, 15.207], [-0.399, 7.793, 15.177], [-13.069, 3.892, 15.192], [-8.869, 3.897, 15.185], [-4.616, 3.901, 15.202], [-0.384, 3.898, 15.208], [-13.074, -0.001, 15.192], [-8.847, -0.003, 15.19], [-4.615, -0.007, 15.207], [-0.381, -0.011, 15.2], [-2.995, 5.842, 15.194], [-15.7, 5.85, 15.2], [-11.462, 5.847, 15.203], [-7.244, 5.84, 15.198], [-3.012, 1.95, 15.2], [-15.702, 1.946, 15.214], [-11.456, 1.941, 15.201], [-7.227, 1.948, 15.186], [-2.984, 9.743, 15.193], [-15.691, 9.734, 15.188], [-11.468, 9.743, 15.208], [-7.236, 9.744, 15.2], [-10.995, 9.744, 12.776], [-6.764, 9.744, 12.776], [-2.533, 9.744, 12.776], [-15.226, 9.744, 12.776], [-10.995, 5.847, 12.776], [-6.764, 5.847, 12.776], [-2.533, 5.847, 12.776], [-15.226, 5.847, 12.776], [-10.995, 1.949, 12.776], [-6.764, 1.949, 12.776], [-2.533, 1.949, 12.776], [-15.226, 1.949, 12.776], [-0.868, 7.795, 12.765], [-13.561, 7.795, 12.765], [-9.33, 7.795, 12.765], [-5.099, 7.795, 12.765], [-0.868, 3.898, 12.765], [-13.561, 3.898, 12.765], [-9.33, 3.898, 12.765], [-5.099, 3.898, 12.765], [-0.868, 0.0, 12.765], [-13.561, 0.0, 12.765], [-9.33, 0.0, 12.765], [-5.099, 0.0, 12.765], [-9.297, 0.0, 9.468], [-5.066, 0.0, 9.468], [-0.835, 0.0, 9.468], [-13.528, 0.0, 9.468], [-9.297, 7.795, 9.468], [-5.066, 7.795, 9.468], [-0.835, 7.795, 9.468], [-13.528, 7.795, 9.468], [-9.297, 3.898, 9.468], [-5.066, 3.898, 9.468], [-0.835, 3.898, 9.468], [-13.528, 3.898, 9.468], [-16.094, 9.744, 9.439], [-11.863, 9.744, 9.439], [-7.632, 9.744, 9.439], [-3.401, 9.744, 9.439], [-16.094, 5.847, 9.439], [-11.863, 5.847, 9.439], [-7.632, 5.847, 9.439], [-3.401, 5.847, 9.439], [-16.094, 1.949, 9.439], [-11.863, 1.949, 9.439], [-7.632, 1.949, 9.439], [-3.401, 1.949, 9.439], [-7.599, 1.949, 7.034], [-3.368, 1.949, 7.034], [-16.061, 1.949, 7.034], [-11.83, 1.949, 7.034], [-7.599, 9.744, 7.034], [-3.368, 9.744, 7.034], [-16.061, 9.744, 7.034], [-11.83, 9.744, 7.034], [-7.599, 5.847, 7.034], [-3.368, 5.847, 7.034], [-16.061, 5.847, 7.034], [-11.83, 5.847, 7.034], [-14.396, 0.0, 7.0], [-10.165, 0.0, 7.0], [-5.934, 0.0, 7.0], [-1.702, 0.0, 7.0], [-14.396, 7.795, 7.0], [-10.165, 7.795, 7.0], [-5.934, 7.795, 7.0], [-1.702, 7.795, 7.0], [-14.396, 3.898, 7.0], [-10.165, 3.898, 7.0], [-5.934, 3.898, 7.0], [-1.702, 3.898, 7.0]]}, "structure_after_dft": {"cell_A": [[0.0, 11.693, 0.0], [-16.925, 0.0, 0.0], [0.0, 0.0, 26.961]], "symbols": ["Se", "Se", "Pd", "Pd", "Se", "Se", "Se", "Se", "Pd", "Pd", "Se", "Se", "Se", "Se", "Pd", "Pd", "Se", "Se", "Se", "Se", "Pd", "Pd", "Se", "Se", "Se", "Se", "Pd", "Pd", "Se", "Se", "Se", "Se", "Pd", "Pd", "Se", "Se", "As", "As", "As", "As", "As", "As", "As", "As", "As", "As", "As", "As", "As", "As", "As", "As", "As", "As", "As", "As", "As", "As", "As", "As", "As", "As", "As", "As", "As", "As", "As", "As", "As", "As", "As", "As", "As", "As", "As", "As", "As", "As", "As", "As", "As", "As", "As", "As", "As", "As", "As", "As", "As", "As", "As", "As", "As", "As", "As", "As", "As", "As", "As", "As", "As", "As", "As", "As", "As", "As", "As", "As", "As", "As", "As", "As", "As", "As", "As", "As", "As", "As", "As", "As", "As", "As", "As", "As", "As", "As", "As", "As", "As", "As", "As", "As"], "positions_A": [[-11.582, 0.381, 19.824], [-9.959, 3.284, 19.925], [-9.356, 1.077, 19.1], [-6.514, 4.002, 19.111], [-8.749, 4.708, 18.442], [-7.13, 1.766, 18.387], [-11.565, 6.226, 19.981], [-9.978, 9.163, 19.924], [-9.36, 6.933, 19.182], [-6.527, 9.846, 19.091], [-8.765, 10.521, 18.368], [-7.16, 7.614, 18.363], [-5.898, 0.367, 19.879], [-4.29, 3.3, 19.841], [-3.703, 1.075, 19.054], [-0.869, 3.996, 19.003], [-3.103, 4.697, 18.307], [-1.492, 1.762, 18.258], [-5.914, 6.228, 19.865], [-4.316, 9.143, 19.87], [-3.714, 6.928, 19.074], [-0.867, 9.846, 19.03], [-3.105, 10.525, 18.343], [-1.496, 7.606, 18.34], [-0.254, 0.381, 19.773], [1.319, 3.279, 19.814], [1.946, 1.08, 18.978], [4.77, 4.014, 19.136], [2.562, 4.689, 18.338], [4.176, 1.809, 18.308], [-0.251, 6.208, 19.821], [1.357, 9.167, 19.765], [1.949, 6.924, 19.034], [4.767, 9.849, 19.036], [2.572, 10.543, 18.212], [4.21, 7.576, 18.354], [-13.079, 7.802, 15.22], [-8.843, 7.798, 15.241], [-4.611, 7.795, 15.251], [-0.378, 7.801, 15.21], [-13.057, 3.89, 15.222], [-8.853, 3.89, 15.212], [-4.631, 3.902, 15.237], [-0.374, 3.9, 15.248], [-13.063, -0.008, 15.23], [-8.832, 0.01, 15.226], [-4.622, 0.004, 15.243], [-0.381, -0.006, 15.242], [-3.006, 5.844, 15.122], [-15.688, 5.85, 15.13], [-11.456, 5.85, 15.137], [-7.235, 5.846, 15.128], [-3.017, 1.958, 15.126], [-15.691, 1.946, 15.143], [-11.443, 1.939, 15.132], [-7.216, 1.953, 15.108], [-2.998, 9.746, 15.123], [-15.686, 9.743, 15.119], [-11.453, 9.741, 15.137], [-7.225, 9.745, 15.126], [-10.995, 9.744, 12.706], [-6.764, 9.744, 12.706], [-2.533, 9.744, 12.706], [-15.226, 9.744, 12.706], [-10.995, 5.847, 12.706], [-6.764, 5.847, 12.706], [-2.533, 5.847, 12.706], [-15.226, 5.847, 12.706], [-10.995, 1.949, 12.706], [-6.764, 1.949, 12.706], [-2.533, 1.949, 12.706], [-15.226, 1.949, 12.706], [-0.868, 7.795, 12.789], [-13.561, 7.795, 12.789], [-9.33, 7.795, 12.789], [-5.099, 7.795, 12.789], [-0.868, 3.898, 12.789], [-13.561, 3.898, 12.789], [-9.33, 3.898, 12.789], [-5.099, 3.898, 12.789], [-0.868, 0.0, 12.789], [-13.561, 0.0, 12.789], [-9.33, 0.0, 12.789], [-5.099, 0.0, 12.789], [-9.297, 0.0, 9.597], [-5.066, 0.0, 9.597], [-0.835, 0.0, 9.597], [-13.528, 0.0, 9.597], [-9.297, 7.795, 9.597], [-5.066, 7.795, 9.597], [-0.835, 7.795, 9.597], [-13.528, 7.795, 9.597], [-9.297, 3.898, 9.597], [-5.066, 3.898, 9.597], [-0.835, 3.898, 9.597], [-13.528, 3.898, 9.597], [-16.094, 9.744, 9.445], [-11.863, 9.744, 9.445], [-7.632, 9.744, 9.445], [-3.401, 9.744, 9.445], [-16.094, 5.847, 9.445], [-11.863, 5.847, 9.445], [-7.632, 5.847, 9.445], [-3.401, 5.847, 9.445], [-16.094, 1.949, 9.445], [-11.863, 1.949, 9.445], [-7.632, 1.949, 9.445], [-3.401, 1.949, 9.445], [-7.599, 1.949, 7.033], [-3.368, 1.949, 7.033], [-16.061, 1.949, 7.033], [-11.83, 1.949, 7.033], [-7.599, 9.744, 7.033], [-3.368, 9.744, 7.033], [-16.061, 9.744, 7.033], [-11.83, 9.744, 7.033], [-7.599, 5.847, 7.033], [-3.368, 5.847, 7.033], [-16.061, 5.847, 7.033], [-11.83, 5.847, 7.033], [-14.396, 0.0, 7.133], [-10.165, 0.0, 7.133], [-5.934, 0.0, 7.133], [-1.702, 0.0, 7.133], [-14.396, 7.795, 7.133], [-10.165, 7.795, 7.133], [-5.934, 7.795, 7.133], [-1.702, 7.795, 7.133], [-14.396, 3.898, 7.133], [-10.165, 3.898, 7.133], [-5.934, 3.898, 7.133], [-1.702, 3.898, 7.133]]}}, {"contact_thickness": "10 planes", "contact_strains": [0.0369, 0.0085], "area_A2": 197.9, "weight": 0.5, "values": {"electron_barrier_eV": 0.97, "hole_barrier_eV": 1.275, "work_function_of_slab_underside_eV": 4.704, "vacuum_level_change_on_adding_sheet_eV": 0.029, "rigid_work_of_separation_J_per_m2": 0.329, "spacing_between_outer_planes_A": 3.124}, "largest_force_eV_per_A": 0.002, "structure_from_learned_potential": {"cell_A": [[0.0, 11.693, 0.0], [-16.925, 0.0, 0.0], [0.0, 0.0, 29.66]], "symbols": ["Se", "Se", "Pd", "Pd", "Se", "Se", "Se", "Se", "Pd", "Pd", "Se", "Se", "Se", "Se", "Pd", "Pd", "Se", "Se", "Se", "Se", "Pd", "Pd", "Se", "Se", "Se", "Se", "Pd", "Pd", "Se", "Se", "Se", "Se", "Pd", "Pd", "Se", "Se", "As", "As", "As", "As", "As", "As", "As", "As", "As", "As", "As", "As", "As", "As", "As", "As", "As", "As", "As", "As", "As", "As", "As", "As", "As", "As", "As", "As", "As", "As", "As", "As", "As", "As", "As", "As", "As", "As", "As", "As", "As", "As", "As", "As", "As", "As", "As", "As", "As", "As", "As", "As", "As", "As", "As", "As", "As", "As", "As", "As", "As", "As", "As", "As", "As", "As", "As", "As", "As", "As", "As", "As", "As", "As", "As", "As", "As", "As", "As", "As", "As", "As", "As", "As", "As", "As", "As", "As", "As", "As", "As", "As", "As", "As", "As", "As", "As", "As", "As", "As", "As", "As", "As", "As", "As", "As", "As", "As", "As", "As", "As", "As", "As", "As", "As", "As", "As", "As", "As", "As"], "positions_A": [[-27.007, 6.241, 22.592], [-25.403, 9.136, 22.617], [-24.799, 6.921, 21.779], [-21.96, 9.846, 21.848], [-24.19, 10.524, 21.125], [-22.556, 7.61, 21.079], [-27.001, 12.063, 22.66], [-25.374, 15.014, 22.617], [-24.794, 12.77, 21.843], [-21.967, 15.685, 21.784], [-24.199, 16.357, 21.044], [-22.562, 13.426, 21.074], [-21.375, 6.222, 22.6], [-19.734, 9.163, 22.605], [-19.164, 6.92, 21.815], [-16.335, 9.846, 21.793], [-18.561, 10.533, 21.051], [-16.93, 7.586, 21.071], [-21.372, 12.082, 22.635], [-19.767, 15.0, 22.626], [-19.164, 12.771, 21.824], [-16.332, 15.696, 21.85], [-18.562, 16.361, 21.097], [-16.944, 13.463, 21.084], [-15.734, 6.234, 22.644], [-14.127, 9.156, 22.611], [-13.524, 6.922, 21.834], [-10.69, 9.844, 21.829], [-12.922, 10.525, 21.08], [-11.302, 7.605, 21.074], [-15.745, 12.076, 22.593], [-14.119, 14.995, 22.632], [-13.524, 12.768, 21.833], [-10.676, 15.688, 21.847], [-12.903, 16.365, 21.121], [-11.278, 13.435, 21.141], [-13.025, 7.793, 17.994], [-8.786, 7.79, 18.004], [-4.585, 7.79, 17.945], [-0.345, 7.79, 17.956], [-13.043, 3.899, 17.954], [-8.807, 3.897, 17.97], [-4.569, 3.897, 18.006], [-0.328, 3.892, 17.964], [-13.025, -0.006, 17.962], [-8.806, -0.002, 17.984], [-4.566, -0.014, 17.987], [-0.336, -0.012, 17.967], [-2.982, 5.845, 17.93], [-15.664, 5.842, 17.922], [-11.439, 5.85, 17.914], [-7.204, 5.845, 17.908], [-2.99, 1.946, 17.946], [-15.663, 1.939, 17.922], [-11.426, 1.945, 17.908], [-7.225, 1.947, 17.92], [-2.974, 9.738, 17.916], [-15.672, 9.744, 17.931], [-11.434, 9.741, 17.915], [-7.198, 9.744, 17.914], [-10.995, 9.744, 15.448], [-6.764, 9.744, 15.448], [-2.533, 9.744, 15.448], [-15.226, 9.744, 15.448], [-10.995, 5.847, 15.448], [-6.764, 5.847, 15.448], [-2.533, 5.847, 15.448], [-15.226, 5.847, 15.448], [-10.995, 1.949, 15.448], [-6.764, 1.949, 15.448], [-2.533, 1.949, 15.448], [-15.226, 1.949, 15.448], [-0.868, 7.795, 15.434], [-13.561, 7.795, 15.434], [-9.33, 7.795, 15.434], [-5.099, 7.795, 15.434], [-0.868, 3.898, 15.434], [-13.561, 3.898, 15.434], [-9.33, 3.898, 15.434], [-5.099, 3.898, 15.434], [-0.868, 0.0, 15.434], [-13.561, 0.0, 15.434], [-9.33, 0.0, 15.434], [-5.099, 0.0, 15.434], [-9.297, 0.0, 12.55], [-5.066, 0.0, 12.55], [-0.835, 0.0, 12.55], [-13.528, 0.0, 12.55], [-9.297, 7.795, 12.55], [-5.066, 7.795, 12.55], [-0.835, 7.795, 12.55], [-13.528, 7.795, 12.55], [-9.297, 3.898, 12.55], [-5.066, 3.898, 12.55], [-0.835, 3.898, 12.55], [-13.528, 3.898, 12.55], [-16.094, 9.744, 12.412], [-11.863, 9.744, 12.412], [-7.632, 9.744, 12.412], [-3.401, 9.744, 12.412], [-16.094, 5.847, 12.412], [-11.863, 5.847, 12.412], [-7.632, 5.847, 12.412], [-3.401, 5.847, 12.412], [-16.094, 1.949, 12.412], [-11.863, 1.949, 12.412], [-7.632, 1.949, 12.412], [-3.401, 1.949, 12.412], [-7.599, 1.949, 9.748], [-3.368, 1.949, 9.748], [-16.061, 1.949, 9.748], [-11.83, 1.949, 9.748], [-7.599, 9.744, 9.748], [-3.368, 9.744, 9.748], [-16.061, 9.744, 9.748], [-11.83, 9.744, 9.748], [-7.599, 5.847, 9.748], [-3.368, 5.847, 9.748], [-16.061, 5.847, 9.748], [-11.83, 5.847, 9.748], [-14.396, 0.0, 9.688], [-10.165, 0.0, 9.688], [-5.934, 0.0, 9.688], [-1.702, 0.0, 9.688], [-14.396, 7.795, 9.688], [-10.165, 7.795, 9.688], [-5.934, 7.795, 9.688], [-1.702, 7.795, 9.688], [-14.396, 3.898, 9.688], [-10.165, 3.898, 9.688], [-5.934, 3.898, 9.688], [-1.702, 3.898, 9.688], [-5.901, 3.898, 7.173], [-1.67, 3.898, 7.173], [-14.363, 3.898, 7.173], [-10.132, 3.898, 7.173], [-5.901, 0.0, 7.173], [-1.67, 0.0, 7.173], [-14.363, 0.0, 7.173], [-10.132, 0.0, 7.173], [-5.901, 7.795, 7.173], [-1.67, 7.795, 7.173], [-14.363, 7.795, 7.173], [-10.132, 7.795, 7.173], [-12.698, 1.949, 7.0], [-8.467, 1.949, 7.0], [-4.236, 1.949, 7.0], [-0.004, 1.949, 7.0], [-12.698, 9.744, 7.0], [-8.467, 9.744, 7.0], [-4.236, 9.744, 7.0], [-0.004, 9.744, 7.0], [-12.698, 5.847, 7.0], [-8.467, 5.847, 7.0], [-4.236, 5.847, 7.0], [-0.004, 5.847, 7.0]]}, "structure_after_dft": {"cell_A": [[0.0, 11.693, 0.0], [-16.925, 0.0, 0.0], [0.0, 0.0, 29.66]], "symbols": ["Se", "Se", "Pd", "Pd", "Se", "Se", "Se", "Se", "Pd", "Pd", "Se", "Se", "Se", "Se", "Pd", "Pd", "Se", "Se", "Se", "Se", "Pd", "Pd", "Se", "Se", "Se", "Se", "Pd", "Pd", "Se", "Se", "Se", "Se", "Pd", "Pd", "Se", "Se", "As", "As", "As", "As", "As", "As", "As", "As", "As", "As", "As", "As", "As", "As", "As", "As", "As", "As", "As", "As", "As", "As", "As", "As", "As", "As", "As", "As", "As", "As", "As", "As", "As", "As", "As", "As", "As", "As", "As", "As", "As", "As", "As", "As", "As", "As", "As", "As", "As", "As", "As", "As", "As", "As", "As", "As", "As", "As", "As", "As", "As", "As", "As", "As", "As", "As", "As", "As", "As", "As", "As", "As", "As", "As", "As", "As", "As", "As", "As", "As", "As", "As", "As", "As", "As", "As", "As", "As", "As", "As", "As", "As", "As", "As", "As", "As", "As", "As", "As", "As", "As", "As", "As", "As", "As", "As", "As", "As", "As", "As", "As", "As", "As", "As", "As", "As", "As", "As", "As", "As"], "positions_A": [[-27.014, 6.221, 22.582], [-25.42, 9.127, 22.599], [-24.816, 6.918, 21.783], [-21.971, 9.84, 21.752], [-24.213, 10.523, 21.085], [-22.603, 7.607, 21.035], [-27.001, 12.048, 22.628], [-25.398, 14.988, 22.584], [-24.809, 12.762, 21.802], [-21.974, 15.68, 21.7], [-24.218, 16.372, 21.032], [-22.601, 13.436, 20.991], [-21.352, 6.201, 22.502], [-19.747, 9.149, 22.474], [-19.151, 6.916, 21.723], [-16.329, 9.846, 21.76], [-18.524, 10.541, 20.943], [-16.896, 7.585, 21.05], [-21.354, 12.064, 22.508], [-19.785, 14.971, 22.518], [-19.156, 12.766, 21.709], [-16.327, 15.698, 21.845], [-18.531, 16.369, 21.036], [-16.92, 13.483, 21.05], [-15.732, 6.221, 22.66], [-14.148, 9.146, 22.629], [-13.53, 6.924, 21.859], [-10.7, 9.84, 21.814], [-12.936, 10.523, 21.086], [-11.321, 7.61, 21.066], [-15.749, 12.062, 22.568], [-14.132, 14.976, 22.643], [-13.528, 12.764, 21.831], [-10.691, 15.686, 21.829], [-12.924, 16.38, 21.133], [-11.298, 13.445, 21.12], [-13.032, 7.798, 17.944], [-8.8, 7.796, 17.955], [-4.578, 7.798, 17.898], [-0.34, 7.797, 17.914], [-13.043, 3.895, 17.9], [-8.823, 3.903, 17.927], [-4.564, 3.899, 17.961], [-0.323, 3.891, 17.913], [-13.026, 0.006, 17.922], [-8.815, 0.005, 17.936], [-4.572, -0.006, 17.944], [-0.331, -0.007, 17.926], [-2.985, 5.851, 17.864], [-15.666, 5.841, 17.861], [-11.448, 5.846, 17.852], [-7.222, 5.85, 17.845], [-2.983, 1.945, 17.878], [-15.657, 1.94, 17.856], [-11.438, 1.954, 17.837], [-7.238, 1.957, 17.855], [-2.985, 9.741, 17.85], [-15.67, 9.744, 17.868], [-11.44, 9.745, 17.854], [-7.216, 9.746, 17.849], [-10.995, 9.744, 15.389], [-6.764, 9.744, 15.389], [-2.533, 9.744, 15.389], [-15.226, 9.744, 15.389], [-10.995, 5.847, 15.389], [-6.764, 5.847, 15.389], [-2.533, 5.847, 15.389], [-15.226, 5.847, 15.389], [-10.995, 1.949, 15.389], [-6.764, 1.949, 15.389], [-2.533, 1.949, 15.389], [-15.226, 1.949, 15.389], [-0.868, 7.795, 15.386], [-13.561, 7.795, 15.386], [-9.33, 7.795, 15.386], [-5.099, 7.795, 15.386], [-0.868, 3.898, 15.386], [-13.561, 3.898, 15.386], [-9.33, 3.898, 15.386], [-5.099, 3.898, 15.386], [-0.868, 0.0, 15.386], [-13.561, 0.0, 15.386], [-9.33, 0.0, 15.386], [-5.099, 0.0, 15.386], [-9.297, 0.0, 12.618], [-5.066, 0.0, 12.618], [-0.835, 0.0, 12.618], [-13.528, 0.0, 12.618], [-9.297, 7.795, 12.618], [-5.066, 7.795, 12.618], [-0.835, 7.795, 12.618], [-13.528, 7.795, 12.618], [-9.297, 3.898, 12.618], [-5.066, 3.898, 12.618], [-0.835, 3.898, 12.618], [-13.528, 3.898, 12.618], [-16.094, 9.744, 12.434], [-11.863, 9.744, 12.434], [-7.632, 9.744, 12.434], [-3.401, 9.744, 12.434], [-16.094, 5.847, 12.434], [-11.863, 5.847, 12.434], [-7.632, 5.847, 12.434], [-3.401, 5.847, 12.434], [-16.094, 1.949, 12.434], [-11.863, 1.949, 12.434], [-7.632, 1.949, 12.434], [-3.401, 1.949, 12.434], [-7.599, 1.949, 9.764], [-3.368, 1.949, 9.764], [-16.061, 1.949, 9.764], [-11.83, 1.949, 9.764], [-7.599, 9.744, 9.764], [-3.368, 9.744, 9.764], [-16.061, 9.744, 9.764], [-11.83, 9.744, 9.764], [-7.599, 5.847, 9.764], [-3.368, 5.847, 9.764], [-16.061, 5.847, 9.764], [-11.83, 5.847, 9.764], [-14.396, 0.0, 9.721], [-10.165, 0.0, 9.721], [-5.934, 0.0, 9.721], [-1.702, 0.0, 9.721], [-14.396, 7.795, 9.721], [-10.165, 7.795, 9.721], [-5.934, 7.795, 9.721], [-1.702, 7.795, 9.721], [-14.396, 3.898, 9.721], [-10.165, 3.898, 9.721], [-5.934, 3.898, 9.721], [-1.702, 3.898, 9.721], [-5.901, 3.898, 7.249], [-1.67, 3.898, 7.249], [-14.363, 3.898, 7.249], [-10.132, 3.898, 7.249], [-5.901, 0.0, 7.249], [-1.67, 0.0, 7.249], [-14.363, 0.0, 7.249], [-10.132, 0.0, 7.249], [-5.901, 7.795, 7.249], [-1.67, 7.795, 7.249], [-14.363, 7.795, 7.249], [-10.132, 7.795, 7.249], [-12.698, 1.949, 7.125], [-8.467, 1.949, 7.125], [-4.236, 1.949, 7.125], [-0.004, 1.949, 7.125], [-12.698, 9.744, 7.125], [-8.467, 9.744, 7.125], [-4.236, 9.744, 7.125], [-0.004, 9.744, 7.125], [-12.698, 5.847, 7.125], [-8.467, 5.847, 7.125], [-4.236, 5.847, 7.125], [-0.004, 5.847, 7.125]]}}], "run_times": ["starting structure from the learned potential PET-MAD, 2 runs (132 to 156 atoms): 62 to 82 s each on 16 vCPUs (AMD EPYC).", "r²SCAN+rVV10 relaxation in our DFT code, 2 runs (132 to 156 atoms): 2,669 to 2,803 s each on 60 vCPUs (Intel Xeon).", "r²SCAN+rVV10 single point in our DFT code, 2 runs (132 to 156 atoms): 224 to 300 s each on 60 vCPUs (AMD EPYC, Intel Xeon).", "r²SCAN+rVV10 single points on the whole and its two parts in our DFT code, 2 runs (132 to 156 atoms): 455 to 702 s each on 60 vCPUs (Intel Xeon)."]}